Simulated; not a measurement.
{"formula": "Zr3Ru4In", "space_group": "R-3m", "property": "surface energy and work function", "of": {"face": "(1 0 -1 1)", "termination": "half a plane of In, with Ru at 0.50 Å beneath it as cut"}, "method": {"name": "r²SCAN on a slab", "program": "dft", "known_error": "In our r²SCAN tests, work functions were 0.2 eV too low on average and up to 0.7 (37 faces of 16 crystals), and five elements' mean surface energies within 21% of measurement; compounds' are untested."}, "notes": ["The surface stress is rough: in our test on one face of a metal, it went from 0.8 to 1.9 N/m with the mesh and the thickness.", "The cut leaves half of one plane on each side, and a face that ends in a whole plane can have very different values.", "The cut breaks 23.0 Zr–Ru (2.76 to 2.86 Å), 11.5 Ru–In (2.84 Å), 11.5 Ru–Ru (3.19 to 3.22 Å), 8.6 Zr–In (3.19 Å) and 5.8 Zr–Zr (3.29 Å) bonds per nm², for the two new faces together.", "The slab is bare and stoichiometric. A learned potential (PET-OMat) chose its cut and starting positions, from which r²SCAN relaxed it. A reconstruction may have been missed, and no other thickness was tried."], "values": {"surface_energy_J_per_m2": 2.37, "work_function_eV": 3.85, "tensile_surface_stress_averaged_over_directions_N_per_m": 2.1, "outer_atoms_move_out_from_slab_middle_A": {"In": -0.03}}, "structure": {"cell": {"a": 4.588, "c": 22.378}, "sites": [["Zr", "3a", 0, 0, 0], ["Zr", "6c", 0, 0, 0.246], ["Ru", "6c", 0, 0, 0.1213], ["Ru", "6c", 0, 0, 0.3731], ["In", "3b", 0, 0, 0.5]], "relaxed_in": "r²SCAN", "starting_structure": "a calculated one from the Alexandria database", "slab": {"atoms": 48, "thickness_A": 11.7, "surface_cell": {"a": 4.59, "b": 15.15, "gamma": 90.0}}}, "ground_state": {"method": "r²SCAN", "program": "dft", "energy_above_hull_meV_per_atom": 0, "magnetic_order": "none"}, "notes_on_the_results": {"notes": ["Another cut of this face gives 2.37 J/m², as the mean of its two sides."]}, "run_times": {"this_property": ["The learned potential PET-OMat, first guess at the structure, which DFT may not use (8 atoms): 7 s on 4 vCPUs (Intel Xeon).", "The learned potential PET-OMat, screening and relaxations of candidate slabs, 4 runs (at most 112 atoms): from 31 s (1 face) to 1.9 min (15 faces) on 16 vCPUs, summing to 3.7 min.", "r²SCAN relaxation in a fixed cell (16 atoms, 64 k-points, cell with vacuum, 5 steps): 44 s on 4 vCPUs (Intel Xeon 6975P-C).", "r²SCAN relaxation in a fixed cell (32 atoms, 40 k-points, cell with vacuum, 5 steps): 4 s on one H100 GPU.", "r²SCAN relaxation in a fixed cell, 5 runs (cell with vacuum): from 59 s (24 atoms, 40 k-points, 5 steps) to 2.1 min (24 atoms, 64 k-points, 7 steps) on 16 vCPUs, summing to 6.7 min.", "r²SCAN single point, 7 runs: from 27 s (8 atoms, 1,296 k-points) to 5.1 min (48 atoms, 48 k-points, cell with vacuum) on 4 vCPUs, summing to 21 min.", "r²SCAN single point, 5 runs: from 40 s (8 atoms, 1,512 k-points) to 1.9 min (24 atoms, 84 k-points, cell with vacuum) on 16 vCPUs (Intel Xeon), summing to 7.1 min.", "Together these used 6.2 vCPU-hours and 4 s of an H100.", "These runs were for 7 cuts of its faces together."]}}